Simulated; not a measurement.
{"title": "The resistivity that dilute Pd adds to Ru", "method": "Plane-wave PAW DFT in our DFT code, at 570 eV with a Fermi–Dirac smearing of 0.1 eV. In a small cell of 72 sites, r²SCAN relaxed each defect from one or more shaken starts with no symmetry, and the lowest end was searched for lower electronic and magnetic states in each functional but LAK, which is run without spin, and only where r²SCAN finds no moment. A moment that gains under 0.01 eV is dropped. That form, and up to two within 0.2 eV of it, were then relaxed with their symmetry held in a large cell of 216 sites at the crystal's own lattice, which chose between them. The resistivity is that of a lone defect in the infinite metal, to all orders in the large cell's self-consistent potential (on 4×4×4 k-points), and is averaged over its equivalent sites and orientations. One at.% is one defect for each 100 of the crystal's atoms. PBEsol, RPBE and LAK take the same structure, scaled to their own volume of the crystal. It's the cold, dilute limit, with no phonons, clusters or Kondo effect, and with no spin–orbit coupling unless that is named.", "our tests": "In our r²SCAN tests on about ten symmetric defects in six good metals, a denser mesh or a smearing of 0.04 eV changed the resistivity by at most 2%, and a cell of half the size by at most 4% (or 5% for one very weak scatterer). On 28 impurities' places, about twice as many fresh starts of the same kinds found nothing lower by more than about 0.01 eV, but other kinds of start often did. The functionals' spread is no bound on the error. Where H, B, C, N, O, F, P, S, Cl or Ar stands for a host atom, it was also searched from farther off that site. That found a lower form or pair at about one site in five, as their records say. Other guests had that search only in a few roomy hosts. About 600 of the searched sites also had a wider search in VASP, which led to a still lower form or pair at about 4% of them, so some of the rest probably have one too.", "lab check": "This method passed its lab check on elemental metals. The main method differed from the measured residual resistivities of 67 solutes and vacancies, in 12 elemental metals, by 30% on average, where our limit for passing is 35%. The 6 vacancies were off by a factor of 1.6 on average (5 too high), and the 12 solutes in cobalt by a factor of 1.6 on average (11 too low). The worst was a magnetic solute, too low by a factor of 4.9 in r²SCAN, but within a quarter in three other functionals. The main method differed from 6 less certain values, among them Ru's only two, by a factor of 2.3 on average. We found no measurement for Rh, Ir or a compound.", "host": {"formula": "Ru", "structure": "hcp", "space group": "P6_3/mmc (194)", "a, b and c in r²SCAN, Å": [2.705, 2.705, 4.264]}, "defects": [{"defect": "Pd on the Ru site", "the added resistivity in the dilute limit, in µΩ·cm per at.%, as a mean over directions": {"r²SCAN": 2.21, "PBEsol": 2.14, "RPBE": 2.23, "LAK": 2.38}, "the methods' range, as % of their mean": 11, "that resistivity along each axis, in r²SCAN": {"a": 2.41, "c": 1.81}, "that resistivity from the small cell, in r²SCAN": {"relaxed": 2.16, "with the host's atoms left on their sites": 1.88}, "the relaxed defect, in r²SCAN": {"nearest atoms' distances from it, Å (and those of their sites in the perfect crystal)": ["6 Ru at 2.67 (2.64)", "6 Ru at 2.73 (2.70)"], "largest move of a host atom, Å": 0.03, "swelling of the crystal at a fixed number of sites, Å³, from the stress": 1.2, "Bader charge, e": -0.28}, "search": {"starts": 1}}], "series": ["The resistivity of Pd in place of an atom in conductors for wiring", "The resistivity of foreign atoms on the Ru site of Ru"], "structures, in r²SCAN": {"crystal": {"primitive vectors, Å": [[2.7045, 0.0, 0.0], [-1.3523, 2.3422, 0.0], [0.0, 0.0, 4.2635]], "atoms, Å": ["Ru 0 1.5615 1.0659", "Ru 1.3523 0.7807 3.1976"], "supercell, in primitive vectors": [[3, -3, 0], [-3, -6, 0], [0, 0, -4]]}, "Pd on the Ru site": {"place in the crystal, Å": [0.0, 1.561, 1.066], "nearest atoms, from there": ["Pd 0 0 0", "Ru 0 1.571 -2.163", "Ru 0 1.571 2.163", "Ru 1.361 -0.786 -2.163", "Ru 1.361 -0.786 2.163", "Ru -1.361 -0.786 -2.163", "Ru -1.361 -0.786 2.163", "Ru 2.725 -0.005 0", "Ru 1.358 2.362 0", "Ru -1.358 2.362 0", "Ru 1.367 -2.358 0", "Ru -1.367 -2.358 0", "Ru -2.725 -0.005 0", "Ru 2.703 1.561 -2.13", "Ru 2.703 1.561 2.13", "Ru 0 -3.122 -2.13", "Ru 0 -3.122 2.13", "Ru -2.703 1.561 -2.13", "Ru -2.703 1.561 2.13", "Ru 0 0 4.269", "Ru 0 0 -4.269"]}}, "run_times": ["r²SCAN relaxation of the perfect crystal in our DFT code (2 atoms): 9 s on 8 vCPUs (AMD EPYC).", "r²SCAN relaxations from several starts, without symmetry, in our DFT code (72 atoms): 570 s on 16 vCPUs (AMD EPYC).", "r²SCAN search for lower electronic states in our DFT code (72 atoms): 1,592 s on 16 vCPUs (Intel Xeon).", "PBEsol stresses of the perfect crystal, for its volume, in our DFT code (2 atoms): 14 s on 8 vCPUs (AMD EPYC).", "PBEsol search for lower electronic states in our DFT code (72 atoms): 223 s on 16 vCPUs (AMD EPYC).", "RPBE stresses of the perfect crystal, for its volume, in our DFT code (2 atoms): 15 s on 8 vCPUs (AMD EPYC).", "RPBE search for lower electronic states in our DFT code (72 atoms): 240 s on 16 vCPUs (Intel Xeon).", "r²SCAN relaxation in our DFT code (216 atoms): 492 s on 16 vCPUs (Intel Xeon).", "r²SCAN residual resistivity in our DFT code, 3 runs (72 to 216 atoms): 161 to 626 s each on 16 vCPUs (AMD EPYC, Intel Xeon).", "PBEsol residual resistivity in our DFT code (216 atoms): 3,816 s on 16 vCPUs (Intel Xeon).", "RPBE residual resistivity in our DFT code, in which at least one calculation stopped for want of memory: 2,915 s on 16 vCPUs (Intel Xeon).", "RPBE residual resistivity in our DFT code (216 atoms): 29 s on one H100.", "LAK stresses of the perfect crystal, for its volume, in our DFT code (2 atoms): 19 s on 8 vCPUs (AMD EPYC).", "LAK residual resistivity in our DFT code, in which at least one calculation stopped for want of memory: 772 s on 16 vCPUs (Intel Xeon).", "LAK residual resistivity in our DFT code (216 atoms): 35 s on one H100.", "r²SCAN single point on the perfect supercell in our DFT code, 2 runs (72 to 216 atoms): 18 to 61 s each on 16 vCPUs (AMD EPYC).", "PBEsol single point on the perfect supercell in our DFT code (216 atoms): 57 s on 16 vCPUs (AMD EPYC).", "RPBE single point on the perfect supercell in our DFT code (216 atoms): 56 s on 16 vCPUs (AMD EPYC).", "r²SCAN stresses of the perfect crystal, for its volume, in our DFT code (2 atoms): 17 s on 8 vCPUs (AMD EPYC)."]}